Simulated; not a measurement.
{"formula": "Ba3In2P4", "space_group": "C2/c", "property": "point defect", "of": {"defect": "O on P's site", "site": ["P", "8f", 0.1581, 0.0854, 0.568]}, "method": {"name": "HSE06 supercell at one k-point, with the atoms held where r²SCAN+rVV10 left them after a search in PBEsol, and corrected for its size", "program": "VASP 6.6.1, with our DFT code for the band gap and the permittivities, and pydefect 0.10.1 for the correction"}, "notes": ["Charges from +1 to −1 were calculated, in a supercell of 54 atoms whose images lie 10.9 Å apart. There, at one mean-value k-point, away from Γ, VASP relaxed twelve defect structures with PBEsol, and then, with r²SCAN+rVV10, the best at each charge that the defect held. A relaxation stops, often at its first step in the second functional, once it is predicted to gain under 4 meV more in the first or 8 meV in the second, and that gain is counted. One that runs out of steps may have up to 50 meV left. The size correction (after Kumagai and Oba) uses a static permittivity of 16 to 21 by axis. Of two sites it is on the one that is lowest at a charge of +1, by 0.35 eV in PBEsol. Its other charges were started only there, and on another site its levels may differ.", "Only the nearest neighbours are listed, so longer bonds may be left out.", "The remaining notes are on the crystal's structure and ground state.", "The gap in r²SCAN+rVV10 is typically 20 to 30% too narrow, by our tests."], "caution": "The crystal's structure or ground state is in some doubt; see the notes after the results.", "values": {"host_band_gap_eV": 1.82, "stable_charges": [1, -1], "further_charges_may_be_stable": true, "transition_levels": [{"charges": "+1/-1", "above_valence_band_eV": 1.12, "below_conduction_band_eV": 0.7}]}, "structure": {"cell": {"a": 14.012, "b": 10.871, "c": 7.07, "beta": 90.14}, "sites": [["Ba", "4e", 0, 0.0989, 0.25], ["Ba", "8f", 0.1225, 0.3705, 0.5438], ["In", "8f", 0.2037, 0.1224, 0.9158], ["P", "8f", 0.1162, 0.3253, 0.027], ["P", "8f", 0.1581, 0.0854, 0.568]], "relaxed_in": "r²SCAN+rVV10", "starting_structure": "a calculated one from the Materials Project"}, "ground_state": {"method": "r²SCAN+rVV10", "program": "our DFT code", "energy_above_hull_meV_per_atom": 0, "magnetic_order": "none"}, "notes_on_the_results": {"notes": ["VASP then ran HSE06 on four of the defect's structures and on the perfect cell, with the atoms held. Those are the states that were stable in r²SCAN or might become so, and the hybrid hasn't tested any other charge. The valence-band top is the perfect cell's highest level, moved by r²SCAN's step from its k-point to the true top, and the gap of 1.8 eV is HSE06's by our DFT code.", "As the Fermi level rises through the gap, the defect's charge goes from +1 to −1. (+1/−1) lies 1.12 eV above the valence-band top and 0.70 eV below the conduction-band bottom. It takes more than one electron at once, but there the charge 0 lies 0.00 eV higher, so near that a negative U isn't shown.", "Counting from the valence-band top, the study from r²SCAN+rVV10's energies, in the same gap, has (+1/0) at 1.01 eV; (0/−1) at 1.10 eV. That study's energy at a charge of 0 isn't plain r²SCAN's, whose self-interaction tends to spread a carrier. The trapped electron's energy is taken from its orbital, as calculated in the same structure without that carrier. Not all of that study's levels are settled.", "At a charge of +1, it has 2 In at 2.24 Å and 3 Ba at 2.96 to 3.17 Å, where P had 2 In at 2.58 Å and 4 Ba at 3.14 to 3.25 Å (of which 1 Ba is now 3.57 Å away), and lies 0.4 Å off the site. At a charge of −1, it has 1 In at 2.14 Å and 3 Ba at 2.49 to 3.13 Å, where P had 2 In at 2.58 Å and 4 Ba at 3.14 to 3.25 Å (of which 1 Ba is now 3.77 Å away and 1 In is now 3.18 Å away), and lies 0.8 Å off the site.", "With self-interaction taken out, the study in r²SCAN traps an electron 0.81 eV from the conduction-band bottom, at a charge of 0. Methods can differ by half an eV or more on such a carrier, even on one structure.", "The remaining notes are on the crystal's structure and ground state.", "Learned potentials relaxed some other structures of this formula and put them higher, and DFT didn't calculate them, so one may still be lower."], "on_the_method": {"known_error": "Twenty donors' levels were 0.13 eV from measured ones on average, but the eight deeper than 0.1 eV were 0.3 off and the worst 1.2."}}, "run_times": {"this_property": ["Our DFT code, r²SCAN single point (18 atoms, 24 k-points): 9 s on 4 vCPUs (AMD EPYC).", "Our DFT code, r²SCAN single point (18 atoms, 90 k-points): 9 s on 16 vCPUs (AMD EPYC).", "Our DFT code, r²SCAN single point with band energies, 3 runs (18 atoms, 24 k-points): from 9 s (bands at 15 k-points) to 17 s (bands at 58 k-points) on 16 vCPUs (AMD EPYC), summing to 36 s.", "Our DFT code, HSE06 single point with band energies (18 atoms, 30 k-points, bands at 3 k-points): 4.6 min on 32 vCPUs (AMD EPYC).", "Our DFT code, r²SCAN single point with band energies (18 atoms, 36 k-points, bands at 4 k-points): 23 s on 4 vCPUs (AMD EPYC).", "Our DFT code, r²SCAN DFPT Γ-point phonons, permittivity and Born charges with their ground state (18 atoms, 30 k-points, further k-points of its own for the field's response): 2.4 min on 16 vCPUs (AMD EPYC).", "pydefect, finite-size charge corrections, 19 runs: 1 to 3 s each on 4 vCPUs, summing to 44 s.", "Its runs, timed or not, include those on the perfect crystal, and the semilocal search for the defect's structures."]}}